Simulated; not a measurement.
{"formula": "Mg3Au8", "space_group": "C2/m", "property": "plasma frequency and Fermi velocity", "method": {"name": "r²SCAN", "program": "The DFT code and BoltzTraP2 26.3.1", "known_error": "In our tests on 28 metals, its plasma frequencies missed the measured ones by 13% in the median and were mostly too high, most of all in the magnets Fe and FeSn, at 1.7 and 2.6 times the measured."}, "notes": ["BoltzTraP2 interpolated the bands from 2350 irreducible k-points. The sums over the Fermi surface are at 300 K, without spin–orbit coupling. The plasma frequency is Drude's, unscreened. All electrons are taken to have one mean free path λ, which isn't calculated. Correlations that make electrons heavier are left out."], "structure": {"cell": {"a": 9.324, "b": 4.024, "c": 10.472, "beta": 104.32}, "sites": [["Mg", "2a", 0, 0, 0], ["Mg", "4i", 0.0996, 0, 0.6418], ["Au", "4i", 0.1806, 0, 0.2725], ["Au", "4i", 0.2723, 0, 0.91], ["Au", "4i", 0.3699, 0, 0.5451], ["Au", "4i", 0.4558, 0, 0.1811]], "relaxed_in": "r²SCAN", "starting_structure": "a calculated one from the Alexandria database"}, "values": {"plasma_frequency_eV": 6.69, "rms_fermi_velocity_1e5_m_per_s": 10.6, "resistivity_times_mean_free_path_1e-16_ohm_m2": 12.3, "lowest_plasma_frequency_eV": 5.9, "highest_plasma_frequency_eV": 7.77, "resistivity_times_mean_free_path_along_best_axis_1e-16_ohm_m2": 9.39, "resistivity_times_mean_free_path_along_worst_axis_1e-16_ohm_m2": 15.1}, "ground_state": {"method": "r²SCAN", "program": "dft", "energy_above_hull_meV_per_atom": 3, "magnetic_order": "none"}, "notes_on_the_results": {"notes": ["The plasma frequency is 7.77 eV normal to the bc plane, 6.25 along b and 5.90 along c, with a root mean square of 6.69. On their own k-mesh, these sums have 0.26 states per eV and atom at the Fermi level.", "The resistivity times λ is 9.39 × 10⁻¹⁶ Ω m² normal to the bc plane, 14.1 along b and 15.1 along c, with a harmonic mean of 12.3."]}, "run_times": {"this_property": ["r²SCAN single point with band energies, 9 runs (11 atoms, 288 k-points): from 12 s (bands at 128 k-points) to 29 s (bands at 827 k-points) on 16 vCPUs (AMD EPYC), summing to 3.5 min.", "BoltzTraP2, band interpolation and Boltzmann transport, 4 runs (11 atoms, 7 bands): from 14 s (128 irreducible k-points) to 49 s (2,350 irreducible k-points) on 4 vCPUs (AMD EPYC), summing to 1.7 min.", "Together these used 63 vCPU-minutes."]}}